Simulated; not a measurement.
{"formula": "Ca2AgSn2", "space_group": "C2/m", "property": "optical response and colour of a metal", "method": {"name": "r²SCAN", "program": "dft", "known_error": "In our tests on 21 metals, its reflectance near 633 nm missed the measured one by 4 percentage points in the median, but by 19 to 28 in copper, TiN and AuAl₂, and in an earlier test by 38 in VN."}, "notes": ["The spectrum is that of independent particles, without local fields or spin–orbit coupling. The free electrons' damping isn't calculated, but taken as 0.1 eV. The transitions between bands are smeared by 0.1 eV, and their lifetimes, which would smooth peaks and dips, are left out.", "A reflectance is a flat surface's at normal incidence, and the colour is that of its mirror reflection in daylight. They and ε are means over polarisations. The film is free-standing and has that mean ε, and the sunlight is AM1.5G. The sphere is far smaller than the wavelength, and a value for a range is a mean over photon energy.", "r²SCAN puts the filled d bands of Ag too high, so any transitions from them begin too low, in a true metal by some tenths of an eV.", "The lowest plasmon is taken as the first energy at which ε₁ rises through zero with an ε₂ under 2, or under 5 if that zero is sharp. The strongest peak of energy loss can lie far higher. Over 8 eV ε₁ often grazes zero, so the plasmon can be many eV wide, and another zero could have counted. Its energy hasn't been tested against measurement."], "values": {"unscreened_plasma_energy_of_free_electrons_eV": 3.21, "least_unscreened_plasma_energy_over_polarisations_eV": 2.66, "polarisation_of_plasmon_and_onset": "in the direction in which the crystal conducts best", "lowest_plasmon_eV": 12.12, "interband_onset_eV": null, "reflectance_percent": {"450 nm": 51, "550 nm": 50, "633 nm": 51, "650 nm": 50}, "permittivity_at_633_nm": {"ε1": 8.5, "ε2": 23}, "interband_ε2": {"0.5 eV": 9.8, "0.75 eV": 9.0, "1 eV": 12, "1.25 eV": 11, "1.5 eV": 14, "2 eV": 23, "3 eV": 13, "5 eV": 5.6}, "colour_CIELAB": {"L*": 77, "a*": 1, "b*": 1, "C*": 2}, "sunlight_absorbed_by_an_opaque_piece_percent": 52, "daylight_through_a_10_nm_film_percent": 24, "width_of_hyperbolic_range_eV": 0.12, "absorption_of_a_small_sphere_in_water_um2_per_um3": {"400 to 700 nm": 14, "700 to 1350 nm": 5.6}, "mean_interband_ε2_from_800_to_2500_nm": 11}, "structure": {"cell": {"a": 11.369, "b": 4.74, "c": 11.274, "beta": 117.15}, "sites": [["Ca", "4i", 0.016, 0, 0.3334], ["Ca", "4i", 0.1821, 0, 0.1056], ["Ag", "4i", 0.2785, 0, 0.6554], ["Sn", "4i", 0.358, 0, 0.434], ["Sn", "4i", 0.475, 0, 0.1161]], "relaxed_in": "r²SCAN", "starting_structure": "a calculated one from the Alexandria database"}, "ground_state": {"method": "r²SCAN", "program": "dft", "energy_above_hull_meV_per_atom": 10, "magnetic_order": "none"}, "notes_on_the_results": {"notes": ["The free electrons' plasma energy is 3.21 eV (3.8 along b, 3.0 at 12° from a and 2.7 at 15° from c). The plasmon is given for light polarised in the direction in which the crystal conducts best. That polarisation's ε₁ first rises through zero at 1.02 eV, but with an ε₂ of 8.8 that is too damped to count as a plasmon. The lowest zero that is sharp, or has little loss, is the plasmon at 12.12 eV.", "Up to 8 eV, the mean ε₂ of the transitions between bands has a local peak of 23 at 2.0 eV. For light polarised in the direction in which the crystal conducts best, the ε₂ of the transitions between bands is already over 1 at 0.3 eV, the lowest energy that is looked at, so no onset is given. A clear window, in which it stays under 1 just above the plasmon, is looked for only where the plasmon lies under 5 eV.", "At 633 nm, by axis, ε is 4.5 + 33i at 5° from c, 9.0 + 21i nearly perpendicular to the bc plane and 12 + 16i along b. Depending on the polarisation, the reflectance runs from 44 to 60%, a contrast of 15 points by the unrounded values.", "The absorption of a small sphere of it in water has no strong, clear peak between 0.5 and 5 eV, but rises to 86 μm² per μm³ by 5 eV. The sphere's plasmon needs ε₁ near −3.5 and a small ε₂.", "From 0.67 eV to 0.79 eV the crystal is hyperbolic: ε₁ is negative for one polarisation and positive for another, and in both larger in size than ε₂. The loss matters least at 0.73 eV, where ε is −13 + 9.8i along b and 13 + 9.7i at 16° from c. Its lower end is set by the positive ε₁, and just beyond it ε is 9.1 + 9.2i at 12° from c. Its upper end is set by the negative ε₁, and just beyond it ε is −8.7 + 8.8i along b."]}, "run_times": {"this_property": ["r²SCAN single point with independent-particle optics (10 atoms, 240 k-points, 95 empty bands, k·p interpolation between the k-points): 12 min on 16 vCPUs (AMD EPYC)."]}}